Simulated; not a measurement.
{"formula": "BaSrGaAl", "space_group": "Amm2", "property": "orbital make-up of the electronic states", "method": {"name": "r²SCAN, with Löwdin's projections of the states", "program": "our DFT code", "known_error": "In our tests on 61 crystals, our DFT code and VASP agreed within 0.05 eV on a centre and 1 point on a share nine times in ten, but another choice of orbitals often changes a share by 10 to 60% of itself, and typically moves a centre by 0.1 eV, or by 0.3 for an early metal's d and 0.7 for a metal's p."}, "notes": ["Our DFT code projects the states on free atoms' orbitals, made orthogonal by Löwdin's method, and our own script averages over energy, so counts and shares are approximate.", "A shell's centre is the mean energy of the middle 80% of its filled states, over all its element's atoms, and its marks are the means around their 10% and 90% points. Its count includes its share of the bonds, so a formally empty shell has one too.", "Energies are from the Fermi level, and states are counted down to −17 eV. A shell may have gaps between its marks, so its centre is a mean and needn't be a level. Weight in a distant band can pull a mark far out, and the centre too.", "Densities of states are of both spins, and are converged to about 5%, except beside narrow peaks and in dips. Those at the Fermi level are averaged over about 0.1 eV, so beside a steep edge they take in its tail.", "The rest of the states lies in shells that aren't named, such as most elements' outer s, or in no orbital, as between the atoms. Most metals' empty p shells aren't projected on, so their neighbours' counts and shares take in part of that weight.", "The empty d shells of Ba and Sr are projected on for the shares, and not for the counts.", "The d shells of Ba and Sr are wide enough to take in part of the neighbours' states, so their weight at the Fermi level can be too high.", "These states are calculated without spin–orbit coupling, which would split Ba 5p."], "structure": {"cell": {"a": 4.514, "b": 5.049, "c": 12.276}, "sites": [["Ba", "2a", 0, 0, 0], ["Sr", "2b", 0.5, 0, 0.2815], ["Ga", "2b", 0.5, 0, 0.5932], ["Al", "2a", 0, 0, 0.6986]], "relaxed_in": "r²SCAN", "starting_structure": "a calculated one from the Alexandria database"}, "values": {"filled_shells": {"Ba 5p": {"electrons_per_atom": 6.0, "centre_eV": -13.97, "lower_mark_eV": -14.1, "upper_mark_eV": -13.9}, "Ga 4s": {"electrons_per_atom": 1.4, "centre_eV": -5.9, "lower_mark_eV": -7.1, "upper_mark_eV": -2.8}, "Ga 4p": {"electrons_per_atom": 3.0, "centre_eV": -1.43, "lower_mark_eV": -4.5, "upper_mark_eV": -0.2}, "Al 3p": {"electrons_per_atom": 2.8, "centre_eV": -1.51, "lower_mark_eV": -5.4, "upper_mark_eV": -0.2}}, "states_at_the_fermi_level_per_eV_per_atom": 0.98, "mean_states_per_eV_per_atom_in_ranges_from_the_fermi_level": {"−1.5 to 0 eV": 0.75, "−0.3 to 0 eV": 1.05, "0 to 0.3 eV": 0.85, "0 to 1.5 eV": 0.71}, "shares_at_the_fermi_level_percent": {"Ga 4p": 27, "Al 3p": 24, "Ba 5d": 22, "Sr 4d": 17, "Ga 4s": 1, "the rest": 10}, "states_at_the_fermi_level_per_eV_per_atom_of_its_element": {"Ba 5d": 0.85, "Sr 4d": 0.67, "Ga 4s": 0.021, "Ga 4p": 1.04, "Al 3p": 0.93}}, "ground_state": {"method": "r²SCAN", "program": "our DFT code", "energy_above_hull_meV_per_atom": 59, "magnetic_order": "none"}, "notes_on_the_results": {"notes": ["Within 1.5 eV of the Fermi level the density of states, per eV and atom and averaged over about 0.1 eV, is highest (1.07) at −0.20 eV. It stays above half of that from −1.33 to +0.53 eV. Within 1.5 eV of the Fermi level it is lowest (0.43) at −1.45 eV."]}, "run_times": {"this_property": ["Our DFT code, r²SCAN single point with density of states, 2 runs (4 atoms, 8×8×8 k-mesh, 2,940-point k-mesh for the density of states): 23 to 31 s each on 16 vCPUs (Intel Xeon).", "Of these, the runs added for the analysis of the shells (methods run: r²SCAN) used 6.1 vCPU-minutes.", "Of these, the runs added for the analysis of the Fermi level (methods run: r²SCAN) used 8.3 vCPU-minutes.", "A calculation may also rest on runs that weren't added for it."]}}